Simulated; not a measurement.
{"formula": "GeSiON2", "space_group": "Cm", "property": "band gap under pressure", "method": {"name": "r²SCAN, from cells of slightly less and more volume with the shape and atoms relaxed, at 0 K", "program": "dft", "known_error": "In our tests of r²SCAN on nine mostly stiff crystals without moments, the gap's dE/d ln V was on average 1.0 eV from the measured one and its dE/dP 7 meV per GPa, though a soft crystal's error per GPa can be many times that."}, "notes": ["The remaining notes are on the crystal's structure and ground state.", "The gap in r²SCAN is typically 20 to 30% too narrow, by our tests."], "values": {"gap_slope_with_pressure_meV_per_GPa": 60.0, "gap_slope_with_log_volume_eV": -7.06, "least_direct_gap_slope_with_log_volume_eV": -7.06, "hydrostatic_bulk_modulus_GPa": 118}, "structure": {"cell": {"a": 5.623, "b": 9.077, "c": 4.987, "beta": 90.49}, "sites": [["Ge", "4b", 0, 0.1781, 0], ["Si", "4b", 0.195, 0.3266, 0.4952], ["O", "2a", 0.1119, 0, 0.9485], ["O", "2a", 0.6585, 0, 0.4212], ["N", "4b", 0.2124, 0.2989, 0.8346], ["N", "4b", 0.4633, 0.2734, 0.354]], "relaxed_in": "r²SCAN", "starting_structure": "a calculated one from the Materials Project"}, "ground_state": {"method": "r²SCAN", "program": "dft", "energy_above_hull_meV_per_atom": 51, "band_gap_eV": 4.21, "magnetic_order": "none"}, "notes_on_the_results": {"notes": ["With 2% less and more volume (steps of 0.02 in ln V), and the shape and atoms relaxed, the pressure changes by +2.30 and −2.41 GPa, which is a bulk modulus of 118 GPa. Each 1% of volume changes a by 0.40%, b by 0.28% and c by 0.32%, and the angles too.", "The r²SCAN gap changes by +145 meV when squeezed and by −137 meV when stretched, so dE/d ln V is −7.06 eV and dE/dP is 60.0 meV per GPa.", "The gap stays direct, so the least direct gap has nearly the same slope."]}, "run_times": {"this_property": ["r²SCAN relaxation in a fixed cell, 7 runs (10 atoms, 300 k-points): from 12 s (3 steps) to 32 s (5 steps) on 16 vCPUs, summing to 2.3 min.", "r²SCAN single point with band energies, 3 runs (10 atoms, 72 k-points): from 21 s (bands at 67 k-points) to 25 s (bands at 76 k-points) on 4 vCPUs (Intel Xeon), summing to 69 s.", "Together these used 41 vCPU-minutes."]}}